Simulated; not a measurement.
{"formula": "SrYAgSe2S", "space_group": "Cmcm", "property": "Seebeck coefficient against doping and temperature", "of": {"carriers": "holes"}, "method": {"name": "Boltzmann equation at a constant relaxation time, on HSE06's bands with spin–orbit coupling, as our own script fitted them to its levels and r²SCAN's", "program": "The DFT code and BoltzTraP2 26.3.1", "known_error": "In our only tests with gaps over 1 eV in r²SCAN, on three oxides and TiCoSb, whose gaps reach 2.2 eV, it fell short of all 14 measured coefficients, typically by a third. Our checks add no k-points between the lines that a note describes, so a value can occasionally be off by several times what they show, above all where many bands cross near an edge, as in a supercell."}, "notes": ["Each mass is that of one parabolic band with as many holes and the same conductivity or Seebeck coefficient.", "The values without an axis are for grains of all orientations side by side.", "While one sign of carrier conducts, the coefficient depends on how the relaxation time changes with energy, and not on its length. The second set of values has scattering in proportion to the density of states, which in doped crystals missed measurements by more, nearly always falling short, and sometimes had the wrong sign.", "Doping only moves the Fermi level in the static crystal's bands, which is crude at 10²¹ per cm³. Phonon drag and polarons are left out, and whether the crystal can be so doped or so heated isn't calculated.", "The remaining notes are on the crystal's structure and ground state.", "r²SCAN puts Cu's and Ag's filled d levels too high, so such a compound's gap is typically 0.6 to 1.1 eV too narrow, and can close."], "caution": "Some of these results are doubtful; see the notes after them.", "values": {"net_doping_per_cm3": [1e+18, 1e+19, 1e+20, 1e+21], "seebeck_coefficient_microvolt_per_K": {"300 K": [476, 286, 131, 45], "600 K": [596, 400, 216, 88], "900 K": [667, 470, 279, 126]}, "seebeck_coefficient_with_scattering_by_density_of_states_microvolt_per_K": {"300 K": [386, 198, 70, 10], "600 K": [506, 311, 137, 29], "900 K": [575, 378, 191, 51]}, "seebeck_coefficient_by_axis_microvolt_per_K": {"a": {"300 K": [458, 269, 126, 46], "600 K": [590, 394, 215, 90], "900 K": [666, 468, 278, 125]}, "b": {"300 K": [492, 300, 138, 51], "600 K": [609, 412, 226, 92], "900 K": [676, 479, 286, 126]}, "c": {"300 K": [495, 303, 132, 25], "600 K": [589, 391, 200, 72], "900 K": [653, 455, 263, 128]}}, "conductivity_over_relaxation_time_1e18_per_ohm_m_s": {"300 K": [0.038, 0.37, 3.3, 23], "600 K": [0.031, 0.31, 3.0, 22], "900 K": [0.027, 0.27, 2.6, 21]}, "conductivity_over_relaxation_time_by_axis_1e18_per_ohm_m_s": {"a": {"300 K": [0.057, 0.54, 4.3, 31], "600 K": [0.042, 0.42, 3.9, 30], "900 K": [0.036, 0.35, 3.4, 28]}, "b": {"300 K": [0.037, 0.36, 3.5, 28], "600 K": [0.034, 0.33, 3.3, 28], "900 K": [0.03, 0.3, 3.0, 25]}, "c": {"300 K": [0.022, 0.22, 2.1, 10], "600 K": [0.019, 0.18, 1.7, 10], "900 K": [0.015, 0.15, 1.4, 9.9]}}, "fermi_level_below_the_valence_band_top_eV": {"300 K": [-0.07, -0.01, 0.08, 0.27], "600 K": [-0.22, -0.1, 0.04, 0.26], "900 K": [-0.39, -0.21, -0.02, 0.23]}, "conductivity_mass_in_electron_masses": {"300 K": [0.74, 0.76, 0.85, 1.2], "600 K": [0.9, 0.9, 0.95, 1.3], "900 K": [1.0, 1.0, 1.1, 1.3]}, "seebeck_mass_in_electron_masses": {"300 K": [0.87, 0.91, 1.1, 1.5], "600 K": [1.1, 1.1, 1.2, 1.6], "900 K": [1.3, 1.3, 1.3, 1.6]}, "highest_power_factor_over_relaxation_time_1e10_W_per_m_K2_s": {"300 K": 5.8, "600 K": 17, "900 K": 33}, "doping_at_that_power_factor_per_cm3": {"300 K": 1e+20, "600 K": 1e+21, "900 K": 1e+21}, "seebeck_coefficient_at_that_power_factor_microvolt_per_K": {"300 K": 121, "600 K": 88, "900 K": 126}, "with_a_coefficient_of_at_least_100_microvolt_per_K": {"highest_power_factor_over_relaxation_time_1e10_W_per_m_K2_s": {"600 K": 17}, "doping_at_that_power_factor_per_cm3": {"600 K": 7e+20}, "seebeck_coefficient_at_that_power_factor_microvolt_per_K": {"600 K": 101}}, "gap_of_these_bands_eV": 2.24}, "structure": {"cell": {"a": 4.161, "b": 13.646, "c": 10.41}, "sites": [["Ag", "4c", 0, 0.4753, 0.25], ["Sr", "4c", 0, 0.7426, 0.25], ["Y", "4a", 0, 0, 0], ["Se", "8f", 0, 0.3572, 0.0538], ["S", "4c", 0, 0.0826, 0.25]], "relaxed_in": "r²SCAN", "starting_structure": "a calculated one from the Open Quantum Materials Database"}, "ground_state": {"method": "r²SCAN", "program": "dft", "energy_above_hull_meV_per_atom": 19, "magnetic_order": "none"}, "notes_on_the_results": {"notes": ["The bands are r²SCAN's, corrected by a fit to HSE06's own levels at 36 k-points. Near the edges the fit misses a point that is left out of it by about 3 meV, on average.", "The bands have a gap of 2.24 eV, against a gap of 1.79 eV in r²SCAN with spin–orbit coupling.", "Within 0.3 eV of their top, the valence bands have maxima at Γ (one valley), at Γ (one valley, 0.05 eV lower) and at Γ (one valley, 0.25 eV lower).", "The sums count the calculated bands' states within 1.2 eV of the band edges, with BoltzTraP2's limit on the Fermi function's argument (fd._FD_XMAX) set to 60. For the second set, our script finds the mean squared velocity at each energy in bins of 0.005 meV, on up to eight randomly shifted k-meshes.", "BoltzTraP2 interpolated the bands from 309 k-points that symmetry leaves distinct, and misses further points near the edges by about 1 meV. The crystal's lattice planes lie up to 10.4 Å apart, so each k-point near a band edge was put on a line of 12 across the zone, at right angles to those planes. As a check, the sums were repeated with lines of half as many, and with a Fourier series that is smoother from one line to the next, each time with other random shifts. That changes the given tables of Seebeck coefficients and conductivities by 2% or less, with a coefficient's size taken as at least 86 μV/K and at most 500.", "The highest power factor is sought among the dopings of 10¹⁷ to 10²¹ per cm³ that give the coefficient the carriers' own sign, and leave the Fermi level within 0.5 eV of the gap. At 600 and 900 K it is still rising at one of those limits. At 600 K its coefficient is under 100 μV/K in size, so the carriers' own conduction of heat would leave a poor thermoelectric."]}, "run_times": {"this_property": ["r²SCAN+SOC single point with band energies, 6 runs (12 atoms, 48 k-points): from 7 s (bands at 5 k-points) to 59 s (bands at 58 k-points) on 16 vCPUs, summing to 2.8 min.", "Gaussian-process model of a hybrid's correction to the bands, 3 runs: 1 to 2 s each on 4 vCPUs (AMD EPYC), summing to 5 s.", "HSE06+SOC single point with band energies, 2 runs (12 atoms, 12 k-points, light settings): 1.8 min (bands at 12 k-points) and 2.0 min (bands at 18 k-points) on 16 vCPUs (AMD EPYC).", "r²SCAN+SOC single point with band energies, 2 runs (12 atoms, 48 k-points): 47 s (bands at 77 k-points) and 60 s (bands at 78 k-points) on 16 vCPUs (Intel Xeon).", "BoltzTraP2, band interpolation and Boltzmann transport, 3 runs (12 atoms, 9 bands): from 6 s (205 irreducible k-points) to 8 s (309 irreducible k-points) on 4 vCPUs (AMD EPYC), summing to 21 s.", "BoltzTraP2, band interpolation and search for valleys (12 atoms, 9 bands, 160 irreducible k-points): 2 s on 4 vCPUs (AMD EPYC).", "Together these used 2.3 vCPU-hours."]}}